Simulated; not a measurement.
{"formula": "C13H15F5OZn", "space_group": "P-1", "property": "spin–orbit splittings at the band edges", "method": {"name": "r²SCAN with spin–orbit coupling", "program": "dft", "known_error": "In our tests on 11 semiconductors with no atom heavier than tellurium, r²SCAN's split-off energies were typically 5% under the measured ones (in Carrier and Wei, arXiv:cond-mat/0403409), while its gaps are usually too narrow, and its spin splittings have had only one test against measurement (Sakano et al., arXiv:1205.3005)."}, "notes": ["The bands, and so the gap, were made self-consistent with spin–orbit coupling, with no atom moved.", "The crystal has an inversion, which with time reversal keeps every level twofold, so no band's spins are split.", "Coordinates of k are in the reciprocal axes of the conventional cell.", "The remaining notes are on the crystal's structure and ground state.", "In a crystal of molecules, the gap in r²SCAN+rVV10 was typically 35 to 45% narrower than by G₀W₀ in our tests."], "structure": {"cell": {"a": 7.581, "b": 9.269, "c": 10.746, "alpha": 112.14, "beta": 100.63, "gamma": 99.38}, "sites": [["Zn", "2i", 0.0629, 0.161, 0.1121], ["H", "2i", 0.028, 0.1833, 0.6856], ["H", "2i", 0.0978, 0.72, 0.0456], ["H", "2i", 0.0549, 0.4082, 0.9116], ["H", "2i", 0.1807, 0.6717, 0.1844], ["H", "2i", 0.1564, 0.0951, 0.3751], ["H", "2i", 0.1758, 0.0066, 0.7524], ["H", "2i", 0.2499, 0.0162, 0.2312], ["H", "2i", 0.2965, 0.9593, 0.3693], ["H", "2i", 0.2992, 0.3338, 0.9992], ["H", "2i", 0.2874, 0.3797, 0.7843], ["H", "2i", 0.4462, 0.1235, 0.0339], ["H", "2i", 0.3959, 0.2228, 0.7192], ["H", "2i", 0.3926, 0.7229, 0.9749], ["H", "2i", 0.4803, 0.5979, 0.133], ["H", "2i", 0.5157, 0.0883, 0.8789], ["C", "2i", -0.0163, 0.154, 0.7665], ["C", "2i", 0.0199, 0.4573, 0.3154], ["C", "2i", 0.0609, 0.6989, 0.1325], ["C", "2i", 0.0761, 0.6111, 0.4225], ["C", "2i", 0.1426, 0.3743, 0.2593], ["C", "2i", 0.1466, 0.1058, 0.8354], ["C", "2i", 0.1882, 0.9873, 0.3064], ["C", "2i", 0.2643, 0.6866, 0.4767], ["C", "2i", 0.3287, 0.4538, 0.3167], ["C", "2i", 0.3259, 0.2408, 0.9099], ["C", "2i", 0.3921, 0.6077, 0.4235], ["C", "2i", 0.3839, 0.3159, 0.8147], ["C", "2i", 0.4826, 0.1786, 0.9657], ["O", "2i", 0.0958, 0.0447, 0.9312], ["F", "2i", 0.0468, 0.3123, 0.5258], ["F", "2i", 0.1639, 0.6126, 0.7332], ["F", "2i", 0.3222, 0.8342, 0.5799], ["F", "2i", 0.427, 0.3201, 0.5233], ["F", "2i", 0.4578, 0.38, 0.2707]], "relaxed_in": "r²SCAN+rVV10", "starting_structure": "a measured one from the Crystallography Open Database"}, "values": {"r²SCAN_gap_without_the_coupling_eV": 4.57, "r²SCAN_gap_with_the_coupling_eV": 4.57, "valence_top_at": "zone-boundary point k = (0.5, 0, −0.5)", "conduction_bottom_at": "zone-boundary point k = (0, 0.5, 0)", "valence_spin_splitting_meV": 0, "valence_spin_splitting_coefficient_α_eV_Å": 0, "conduction_spin_splitting_meV": 0, "conduction_spin_splitting_coefficient_α_eV_Å": 0}, "ground_state": {"method": "r²SCAN+rVV10", "program": "dft", "energy_above_hull_meV_per_atom": 272, "magnetic_order": "none"}, "notes_on_the_results": {"notes": ["Without the coupling, neither edge is a threefold level that lies clear of the other bands, so no split-off energy is given.", "The remaining notes are on the crystal's structure and ground state.", "Its volume ends 8% smaller than in the measured structure from which it began. The calculation leaves out thermal and zero-point expansion."]}, "run_times": {"this_property": ["r²SCAN single point, 2 runs (70 atoms): 6 s (18 k-points) and 32 s (72 k-points) on 16 vCPUs.", "r²SCAN single point with band energies, 2 runs (70 atoms, 18 k-points): 16 s (bands at 66 k-points) and 19 s (bands at 78 k-points) on 16 vCPUs (AMD EPYC).", "r²SCAN+SOC single point with band energies (70 atoms, 18 k-points, with a search for the band edges over many further k-points): 39 s on 16 vCPUs (AMD EPYC).", "Together these used 30 vCPU-minutes."]}}